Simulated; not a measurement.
{"formula": "FeInTeO6", "space_group": "P4_2nm", "property": "a calculation that gave no result", "of": {"calculation": "magnetocrystalline anisotropy", "settings": {"functional": "r2SCAN", "self-consistent": false}}, "method": {"name": "magnetocrystalline anisotropy, for the crystal as relaxed in r²SCAN+U (U = 2.5 eV on Fe)", "program": "dft"}, "notes": ["The remaining notes are on the crystal's structure and ground state.", "In our tests on oxides, the gap in r²SCAN with a U missed measured ones by 0.5 eV on average, and was about as often too wide as too narrow.", "r²SCAN+U can choose the wrong magnetic order, or give one to a crystal that really has none."], "structure": {"cell": {"a": 4.716, "c": 9.378}, "sites": [["Fe", "2a", 0, 0, 0], ["In", "2a", 0, 0, 0.3302], ["Te", "2a", 0, 0, 0.6645], ["O", "4c", 0.182, 0.182, 0.8249], ["O", "4c", 0.1966, 0.1966, 0.5135], ["O", "4c", 0.2101, 0.2101, 0.1571]], "relaxed_in": "r²SCAN+U (U = 2.5 eV on Fe)", "starting_structure": "a calculated one from the Alexandria database"}, "ground_state": {"method": "r²SCAN+U", "program": "dft", "energy_above_hull_meV_per_atom": 25, "magnetic_order": "antiferromagnetic"}, "notes_on_the_results": {"notes": ["The anisotropy is not settled, since the spins' response to spin–orbit coupling comes out unstable. An unstable response may be the method's fault, or the calculated collinear order may be no minimum."]}, "run_times": {"this_calculation": ["r²SCAN single point with force-theorem magnetic anisotropy, stopped by an error, 3 runs (36 atoms, 45 k-points, spin-polarised): 2.7 to 4.2 min each on 16 vCPUs (AMD EPYC), summing to 9.6 min."]}}